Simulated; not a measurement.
{"formula": "CeCu2Si2", "space_group": "I4/mmm", "property": "a calculation that gave no result", "of": "relaxed structure and ground state", "method": {"name": "SCAN", "program": "VASP 6.6.1", "in_general": "The crystal is relaxed with density functional theory in VASP, a plane-wave PAW code, using SCAN, a meta-GGA functional, with spin. DFT starts from a learned potential's guess (PET-MAD or PET-OMat) where that lies near the starting structure, and from the starting structure too where the guess goes far. A few collinear magnetic orders are tried wherever a moment survives, and the relaxation keeps the starting symmetry unless such an order lowers it. All this is at 0 K, for perfectly ordered crystals, without zero-point energy, spin–orbit coupling, a Hubbard U or long-range dispersion forces. VASP gives the energies, forces and stresses, and our own optimiser moves the atoms and the cell, with the stress corrected for the finite cutoff."}, "notes": ["Its times may leave out other runs that it had begun."], "structure": {"relaxed_in": null, "starting_structure": "a measured one from the Crystallography Open Database", "before_relaxation": {"space_group": "I4/mmm", "cell": {"a": 4.092, "c": 9.91}, "sites": [["Ce", "2a", 0, 0, 0], ["Cu", "4d", 0, 0.5, 0.25], ["Si", "4e", 0, 0, 0.3794]]}}, "notes_on_the_results": {"notes": ["The electrons settled in another state when the bands were calculated."]}, "run_times": {"this_calculation": ["VASP, SCAN single point, 6 runs: from 2.9 min (5 atoms, 288 k-points, light settings) to 2.2 h (10 atoms, 144 k-points, spin-polarised, light settings) on 4 vCPUs, summing to 3.8 h.", "VASP, SCAN single point, 4 runs (10 atoms, spin-polarised): from 33 min (288 k-points) to 83 min (144 k-points, light settings) on 16 vCPUs (Intel Xeon), summing to 3.4 h.", "The learned potential PET-OMat, finite-difference Hessian to precondition DFT's relaxation, 3 runs: from 8 s (5 atoms) to 9 s (10 atoms) on 4 vCPUs, summing to 25 s.", "VASP, SCAN relaxation, 4 runs (spin-polarised): from 30 min (5 atoms, 243 k-points, 4 steps) to 3.2 h (10 atoms, 120 k-points, 9 steps) on 16 vCPUs, summing to 5.5 h.", "VASP, SCAN single point with band energies, 2 runs (10 atoms, 288 k-points, bands at 232 k-points, spin-polarised): 42 min to 3.9 h each on 16 vCPUs.", "Together these used 231 vCPU-hours."]}}